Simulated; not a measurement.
{"formula": "Cu3VS4", "space_group": "P-43m", "property": "relaxed structure and ground state", "method": {"name": "OFR2", "program": "VASP 6.6.1", "in_general": "The crystal is relaxed with density functional theory in VASP, a plane-wave PAW code, using OFR2, a meta-GGA functional that takes the density's Laplacian in place of the orbitals' kinetic energy, with spin. DFT starts from a learned potential's guess (PET-MAD or PET-OMat) where that lies near the starting structure, and from the starting structure too where the guess goes far. A few collinear magnetic orders are tried wherever a moment survives, and the relaxation keeps the starting symmetry unless such an order lowers it. All this is at 0 K, for perfectly ordered crystals, without zero-point energy, spin–orbit coupling, a Hubbard U or long-range dispersion forces. VASP gives the energies, forces and stresses, and our own optimiser moves the atoms and the cell, with the stress corrected for the finite cutoff. In our tests 14 of 17 magnets with up to four atoms gave a result, for 4 to 38 core-hours each, and most larger ones hadn't after three hours on 16 CPUs. Its stress missed its energy's slope by enough to move the volumes of elemental H, Mn and Fe by 4 to 5%, and its forces on Zr were noisy by up to 0.08 eV/Å. Two elements that it doesn't take here converged in it to energies that seem too low by over 0.1 eV per atom, and a compound could do the same.", "caveats": ["In our tests this functional took one or more elements, which it isn't run on, to energies that seem too low by over 0.1 eV per atom. A compound could do the same."]}, "values": {"volume_Å3_per_atom": 18.97, "density_g_per_cm3": 4.05, "formation_energy_eV_per_atom": -0.656, "band_gap_eV": 1.14, "least_direct_gap_eV": 1.48, "magnetic_order": "none"}, "structure": {"cell": {"a": 5.334}, "sites": [["Cu", "3c", 0, 0.5, 0.5], ["V", "1b", 0.5, 0.5, 0.5], ["S", "4e", 0.2612, 0.2612, 0.2612]], "relaxed_in": "OFR2", "starting_structure": "a measured one from the Crystallography Open Database", "before_relaxation": {"space_group": "P-43m", "cell": {"a": 5.391}, "sites": [["Cu", "3c", 0, 0.5, 0.5], ["V", "1b", 0.5, 0.5, 0.5], ["S", "4e", 0.2628, 0.2628, 0.2628]]}}, "measured": ["Measured at an unlisted temperature: a = 5.391 Å (Trojer, American Mineralogist 51, 890, 1966; COD 9000142). The relaxed volume is 3.1% smaller. In the measured cell, the relaxed fractional coordinates put every atom within 0.02 Å of its measured place."], "notes_on_the_results": {"notes": ["Relaxed Cu₃VS₄: space group P-43m, 8 atoms in the primitive cell, 18.97 Å³ per atom, 4.05 g/cm³", "Neighbours: Cu has 4 S at 2.28 Å and 2 V at 2.67 Å [CuS₄ tetrahedron, angles 105 to 112°]. V has 4 S at 2.21 Å and 6 Cu at 2.67 Å [VS₄ tetrahedron]. S has 1 V at 2.21 Å and 3 Cu at 2.28 Å. The shortest Cu–Cu distance is 3.77 Å.", "Formation energy: −0.656 eV per atom, from fcc Cu (space group Fm-3m), bcc V (space group Im-3m) and orthorhombic S₈ (space group Fddd).", "Magnetism: no moments survive from a start with parallel spins.", "Band gap (OFR2): 1.14 eV, indirect, from R to X. The least direct gap is 1.48 eV, at a point near k = (0.5, 0.5, 0.2). Here k is in the reciprocal axes of the conventional cell."]}, "run_times": {"this_calculation": ["VASP, OFR2 single point, 2 runs (8 atoms): 63 s (32 k-points, spin-polarised, light settings) and 1.7 min (128 k-points) on 4 vCPUs (AMD EPYC).", "The learned potential PET-OMat, finite-difference Hessian to precondition DFT's relaxation (8 atoms): 14 s on 4 vCPUs (AMD EPYC).", "VASP, OFR2 relaxation (8 atoms, 32 k-points, 3 steps): 2.2 min on 4 vCPUs (AMD EPYC).", "VASP, OFR2 single point with band energies (8 atoms, 54 k-points, bands at 70 k-points): 3.0 min on 4 vCPUs (AMD EPYC).", "Together these used 33 vCPU-minutes."]}}